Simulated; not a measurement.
{"formula": "Ra2UZrO6", "space_group": "Fm-3m", "property": "orbital make-up of the electronic states", "method": {"name": "r²SCAN+U (U = 1 eV on uranium), with Löwdin's projections of the states", "program": "dft", "known_error": "We haven't tested it with a U on an f shell, and without a U another choice of orbitals often changes a share by 10 to 60% of itself, and typically moves a centre by 0.1 eV, or by 0.3 for an early metal's d and 0.7 for a metal's p."}, "notes": ["The DFT code projects the states on free atoms' orbitals, made orthogonal by Löwdin's method, and our own script averages over energy, so counts and shares are approximate.", "A shell's centre is the mean energy of the middle 80% of its filled states, over all its element's atoms, and its marks are the means around their 10% and 90% points. Its count includes its share of the bonds, so a formally empty shell has one too.", "What a shell has below the lowest energy that is counted, as in the 2s bands of N, O and F, is left out, so its count can be short.", "Energies are from the valence-band top, and states are counted down to −12 eV. A shell may have gaps between its marks, so its centre is a mean and needn't be a level. Weight in a distant band can pull a mark far out, and the centre too.", "The U lowers the filled states of the shell that it acts on and raises the empty ones, so these figures depend on its size.", "In reality the 5f states of U are much changed by spin–orbit coupling and by correlation, which are left out, so their figures are only a rough guide.", "The shares of the highest filled and the lowest empty state are means over any states that are degenerate with them. Those within 0.3 eV can differ, since a flatter band nearby can outweigh that state.", "The rest of the states lies in shells that aren't named, such as most elements' outer s, or in no orbital, as between the atoms. Most metals' empty p shells aren't projected on, so their neighbours' counts and shares take in part of that weight.", "The empty d shell of Ra is projected on for the shares, and not for the counts.", "The d shells of Ra and U are wide enough to take in part of the neighbours' states, so their weight in the filled states can be too high.", "The remaining notes are on the crystal's structure and ground state.", "Nearly all the compounds of Ra from which the hull is built are copies of like elements' compounds, so a missing competing phase is likelier than usual.", "The ground state's moments on uranium are the spins alone, without the orbital moments that spin–orbit coupling brings. The real moments on uranium, and their order, may be quite different, or they may vanish.", "In our tests on UO₂, CeO₂ and CeF₃, the gap in r²SCAN+U was about 1 to 3 eV too narrow (against the measured gaps in Chen and Kaltsoyannis, J. Phys. Chem. C 126, 11426, 2022; Lukens et al., Chemical Science, 2023; and Itoh et al., Journal of Luminescence, 2009).", "With spin–orbit coupling a gap in r²SCAN+U is usually too narrow, so it needn't be nearer the real one than the gap without.", "r²SCAN+U can choose the wrong magnetic order, or give one to a crystal that really has none."], "caution": "The crystal's structure or ground state is in some doubt; see the notes after the results.", "values": {"filled_shells": {"U 6d": {"electrons_per_atom": 1.5, "centre_eV": -5.09, "lower_mark_eV": -6.1, "upper_mark_eV": -4.1}, "U 5f": {"electrons_per_atom": 2.8, "centre_eV": -1.46, "lower_mark_eV": -4.5, "upper_mark_eV": -0.1}, "Zr 4d": {"electrons_per_atom": 1.8, "centre_eV": -5.26, "lower_mark_eV": -6.1, "upper_mark_eV": -4.3}, "O 2p": {"electrons_per_atom": 4.9, "centre_eV": -4.29, "lower_mark_eV": -5.7, "upper_mark_eV": -3.2}}, "shares_within_0.3_eV_of_the_valence_band_top_percent": {"U 5f": 88, "O 2p": 8, "Zr 4d": 2, "Ra 6d": 1, "the rest": 1}, "shares_within_0.3_eV_of_the_conduction_band_bottom_percent": {"U 5f": 47, "Zr 4d": 31, "U 6d": 10, "Ra 6d": 6, "O 2p": 4, "the rest": 2}, "shares_of_the_highest_filled_state_percent": {"U 5f": 86, "O 2p": 13, "the rest": 1}, "shares_of_the_lowest_empty_state_percent": {"Zr 4d": 53, "U 6d": 30, "Ra 6d": 15, "O 2p": 1, "the rest": 1}}, "structure": {"cell": {"a": 8.736}, "sites": [["Ra", "8c", 0.25, 0.25, 0.25], ["U", "4a", 0, 0, 0], ["Zr", "4b", 0.5, 0.5, 0.5], ["O", "24e", 0.2581, 0, 0]], "relaxed_in": "r²SCAN+U (U = 1 eV on uranium)", "starting_structure": "a guess, made by putting other elements into another crystal's structure, with its cell estimated from like compounds, by learned potentials and a fit to DFT's volumes"}, "ground_state": {"method": "r²SCAN+U", "program": "dft", "energy_above_hull_meV_per_atom": 4, "magnetic_order": "antiferromagnetic"}, "notes_on_the_results": {"notes": ["The remaining notes are on the crystal's structure and ground state.", "An order of the f orbitals strains the crystal by up to 0.5% and shifts atoms by up to 0.01 Å, which is averaged out in the structure that is given.", "The electrons with a U may settle in several states, and this is the lowest that a search found in this cell."]}, "run_times": {"this_property": ["r²SCAN+U single point with density of states, 2 runs (20 atoms, 5×5×5 k-mesh, 11×11×11 k-mesh for the density of states, spin-polarised): 80 s to 2.1 min each on 16 vCPUs (Intel Xeon).", "Of these, the runs added for the analysis of the shells (methods run: r²SCAN+U) used 33 vCPU-minutes.", "Of these, the runs added for the analysis of the band edges (methods run: r²SCAN+U) used 21 vCPU-minutes.", "A calculation may also rest on runs that weren't added for it."]}}